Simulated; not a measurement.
{"formula": "Y2ZnIn2", "space_group": "Amm2", "property": "Bader charges", "method": {"name": "r²SCAN, with Bader's analysis of the density", "program": "our DFT code", "known_error": "In our tests on over 100 crystals, our DFT code's and VASP's mean charges of an element differed by 0.01 e in the median, and by about 0.3 e at most, in perchlorates, where our DFT code's match a calculation with all the electrons."}, "notes": ["Sites are numbered by element in the order of the structure's list, and are given only where an element's atoms differ by 0.05 e or more.", "A Bader charge is not an oxidation state: in a salt it's usually smaller, and in an alloy it also counts how the atoms share the space.", "Our own script averages the atoms' charges, and gives any maximum of the density on a bond between two like atoms of a non-metal or metalloid to those atoms.", "Electrons between the atoms, as in an electride, count as an atom's unless the density has a maximum there."], "caution": "The crystal's structure or ground state is in some doubt; see the notes after the results.", "structure": {"cell": {"a": 3.541, "b": 4.578, "c": 14.84}, "sites": [["Y", "2a", 0, 0, 0], ["Y", "2a", 0, 0, 0.2349], ["Zn", "2b", 0.5, 0, 0.4188], ["In", "2b", 0.5, 0, 0.6124], ["In", "2b", 0.5, 0, 0.8215]], "relaxed_in": "r²SCAN", "starting_structure": "a calculated one from the Alexandria database"}, "values": {"mean_charges_e": {"Y": 1.45, "Zn": -0.76, "In": -1.07}, "charges_of_unlike_sites_e": {"In1": -1.15, "In2": -0.99}, "mean_basin_volumes_Å3": {"Y": 18.1, "Zn": 22.4, "In": 30.9}}, "ground_state": {"method": "r²SCAN", "program": "our DFT code", "energy_above_hull_meV_per_atom": 58, "magnetic_order": "ferromagnetic", "kind_of_order_is_decided_in_this_method": false}, "notes_on_the_results": {"notes": ["The remaining notes are on the crystal's structure and ground state.", "The magnetic order is undecided, since a rougher run with opposed spins, which are slight within the atomic spheres, ended near or below parallel spins and wasn't followed up. DFT often gives a metal weak moments that the real one lacks, so this one's may not be real."]}, "run_times": {"this_property": ["Our DFT code, r²SCAN single point with Bader charges (5 atoms, 756 k-points, spin-polarised): 3.5 min on 4 vCPUs (Intel Xeon)."]}}